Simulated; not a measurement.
{"formula": "Ni3V2O8", "space_group": "Cmce", "property": "a calculation that gave no result", "of": {"calculation": "magnetocrystalline anisotropy", "settings": {"functional": "r2SCAN", "self-consistent": false}}, "method": {"name": "magnetocrystalline anisotropy, for the crystal as relaxed in r²SCAN+U (U = 2.4 eV on Ni and 1 eV on V)", "program": "dft"}, "notes": ["The remaining notes are on the crystal's structure and ground state.", "In our tests on oxides of divalent Mn or Ni, the gap in r²SCAN with a U was mostly too narrow, by up to 1.8 eV.", "r²SCAN+U can choose the wrong magnetic order, or give one to a crystal that really has none."], "caution": "The crystal's structure or ground state is in some doubt; see the notes after the results.", "structure": {"cell": {"a": 5.92, "b": 11.402, "c": 8.237}, "sites": [["Ni", "4a", 0, 0, 0], ["Ni", "8e", 0.25, 0.1304, 0.25], ["V", "8f", 0, 0.124, 0.6188], ["O", "8f", 0, -0.0004, 0.2459], ["O", "8f", 0, 0.2489, 0.2298], ["O", "16g", 0.2338, 0.1187, 0.4992]], "relaxed_in": "r²SCAN+U (U = 2.4 eV on Ni and 1 eV on V)", "starting_structure": "a measured one from the Crystallography Open Database"}, "ground_state": {"method": "r²SCAN+U", "program": "dft", "energy_above_hull_meV_per_atom": 0, "magnetic_order": "ferrimagnetic", "kind_of_order_is_decided_in_this_method": false}, "notes_on_the_results": {"notes": ["The anisotropy is not settled, since the spins' response to spin–orbit coupling comes out unstable. An unstable response may be the method's fault, or the calculated collinear order may be no minimum.", "The remaining notes are on the crystal's structure and ground state.", "The magnetic order is undecided, since the lowest states are too close to rank with confidence.", "The gap depends on the order: in r²SCAN+U and on the same k-points, another state, with opposed spins and no net moment, has a gap that is 0.07 eV wider."]}, "run_times": {"this_calculation": ["r²SCAN single point with force-theorem magnetic anisotropy, stopped by an error, 3 runs (26 atoms, 45 k-points, spin-polarised): 66 to 90 s each on 16 vCPUs (AMD EPYC), summing to 3.9 min."]}}